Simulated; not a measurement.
{"formula": "MnCuAu2", "space_group": "Pmmn", "property": "relaxed structure and formation energy", "method": {"name": "r²SCAN", "program": "our DFT code", "known_error": "On magnetic metals in our tests, it missed measured formation enthalpies by 0.08 eV per atom and volumes by 2% on average. Its competing phases and elements may have used any of our builds. Put on one zero, their energies agreed within 0.13 meV per atom in nine of ten, but about one magnetic run in fifty ended in another state."}, "notes": ["A learned potential took the relaxation's first steps, and DFT finished it. No distortion of lower symmetry was looked for, except any that an order of spins or orbitals brings, so the crystal may be unstable against one.", "The values with spin–orbit coupling rest on a further run, with no atom moved and the spins started along c. All the others leave it out. In our tests on six compounds, our DFT code and VASP differed by 0.01 eV per atom on average in the coupling's effect on the formation energy.", "The hull is built from a list of measured and predicted phases of these elements, in the same method. Most of those were relaxed by a learned potential and then loosely by DFT, which in a few left the potential's cell as it was.", "In our tests the cohesive energies of 22 transition metals missed by 0.4 eV per atom on average, and a compound carries its elements' errors in proportion.", "The states at the Fermi level are averaged over about 0.1 eV.", "The formation energy is relative to antiferromagnetic δ-Mn (lower in r²SCAN than its usual form), fcc Cu and fcc Au.", "Our list of phases has no other structure of this formula, so none was compared.", "r²SCAN can give a metal moments that are too large, or that the real one lacks, and can choose the wrong order."], "structure": {"origin_choice": 2, "cell": {"a": 4.586, "b": 5.673, "c": 4.748}, "sites": [["Mn", "2a", 0.25, 0.25, 0.1755], ["Cu", "2b", 0.25, 0.75, 0.1807], ["Au", "4e", 0.25, 0.5006, 0.6887]], "relaxed_in": "r²SCAN", "before_relaxation": {"source": "a calculated one from the Alexandria database", "space_group": "Pmmn", "origin_choice": 2, "cell": {"a": 4.569, "b": 5.923, "c": 4.678}, "sites": [["Mn", "2a", 0.25, 0.25, 0.1876], ["Cu", "2b", 0.25, 0.75, 0.1896], ["Au", "4e", 0.25, 0.5002, 0.6983]]}}, "values": {"formation_energy_eV_per_atom": -0.197, "energy_above_hull_meV_per_atom": 28, "cohesive_energy_eV_per_atom": 3.69, "band_gap_eV": 0.0, "states_at_fermi_level_per_eV_per_atom": 0.37, "unenhanced_sommerfeld_coefficient_mJ_per_K2_per_mol_of_atoms": 0.88, "density_g_per_cm3": 13.78, "volume_Å3_per_atom": 15.44, "magnetic_order": "ferromagnetic", "kind_of_order_is_decided_in_this_method": true, "net_moment_μB_per_formula_unit": 4.36, "formation_energy_with_spin_orbit_eV_per_atom": -0.214, "band_gap_with_spin_orbit_eV": 0.0, "states_at_fermi_level_with_spin_orbit_per_eV_per_atom": 0.36, "dimensions_of_bonding": 3, "is_polar": false, "nearest_neighbours_Å": {"Mn–Au": 2.71, "Cu–Au": 2.73}, "neighbours": {"Mn": "8 Au (2 at 2.71, 4 at 2.77 and 2 at 2.82 Å) and 4 Cu (2 at 2.84 and 2 at 2.85 Å) [anticuboctahedron]", "Cu": "8 Au (2 at 2.73, 4 at 2.77 and 2 at 2.80 Å) and 4 Mn (2 at 2.84 and 2 at 2.85 Å) [anticuboctahedron]", "Au": "4 Mn (1 at 2.71, 2 at 2.77 and 1 at 2.82 Å), 4 Cu (1 at 2.73, 2 at 2.77 and 1 at 2.80 Å) and 4 Au (1 at 2.83, 1 at 2.84 and 2 at 2.91 Å) [anticuboctahedron]"}, "lowest_mixture_of_other_formulas": [{"formula": "MnAu2", "space_group": "I4/mmm", "share_of_atoms": 0.75, "formation_energy_eV_per_atom": -0.299, "structure_is_from": "the Materials Project"}, {"formula": "Cu", "share_of_atoms": 0.25}], "energy_above_that_mixture_meV_per_atom": 28}, "run_times": {"relaxation_and_ground_state": ["The learned potential PET-OMat, first guess at the structure, which DFT may not use (8 atoms): 14 s on 4 vCPUs (AMD EPYC).", "Our DFT code, r²SCAN single point, 7 runs (8 atoms, spin-polarised): from 11 s (72 k-points) to 28 s (432 k-points, light settings) on 4 vCPUs (AMD EPYC), summing to 2.7 min.", "Our DFT code, r²SCAN single point, 14 runs (spin-polarised): from 13 s (16 atoms, 180 k-points, light settings) to 1.7 min (32 atoms, 216 k-points) on 16 vCPUs (AMD EPYC), summing to 6.8 min.", "Our DFT code, r²SCAN relaxation, 9 runs (spin-polarised): from 19 s (8 atoms, 300 k-points, 7 steps) to 3.1 min (32 atoms, 216 k-points, 5 steps) on 16 vCPUs (AMD EPYC), summing to 10 min.", "Our DFT code, r²SCAN single point with band energies (8 atoms, 864 k-points, bands at 280 k-points, spin-polarised): 29 s on 16 vCPUs (AMD EPYC).", "Our DFT code, r²SCAN single point with density of states (8 atoms, 180 k-points, 1,440-point k-mesh for the density of states, spin-polarised): 18 s on 16 vCPUs (AMD EPYC).", "Our DFT code, r²SCAN+SOC single point with density of states (8 atoms, 180 k-points, 1,440-point k-mesh for the density of states): 46 s on 16 vCPUs (AMD EPYC).", "Together these used 5.2 vCPU-hours."]}}